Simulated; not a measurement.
{"formula": "PtCrTe4", "space_group": "P2/m", "property": "band gap", "method": {"name": "HSE06, without phonons or spin–orbit coupling", "program": "dft", "known_error": "In our tests HSE06 left no gap in two magnets that are measured to have one of about 1 eV or more."}, "notes": ["The calculation keeps the crystal's symmetry, so it could miss a gap that needs orbitals or charges to order, or atoms to pair.", "The remaining notes are on the crystal's structure and ground state.", "r²SCAN+rVV10 can give a metal moments that are too large, or that the real one lacks, and can choose the wrong order."], "structure": {"cell": {"a": 5.598, "b": 4.005, "c": 6.867, "beta": 90.63}, "sites": [["Pt", "1a", 0, 0, 0], ["Cr", "1f", 0, 0.5, 0.5], ["Te", "2m", 0.2594, 0, 0.6679], ["Te", "2n", 0.2495, 0.5, 0.1653]], "relaxed_in": "r²SCAN+rVV10", "starting_structure": "a calculated one from the Alexandria database"}, "values": {"band_gap_eV": 0.0}, "ground_state": {"method": "r²SCAN+rVV10", "program": "dft", "energy_above_hull_meV_per_atom": 10, "band_gap_eV": 0.0, "band_gap_with_spin_orbit_eV": 0.0, "magnetic_order": "antiferromagnetic"}, "notes_on_the_results": {"notes": ["The remaining notes are on the crystal's structure and ground state.", "Spin–orbit coupling takes the ground state's density of states at the Fermi level from 0.32 to 0.25 per eV per atom."]}, "run_times": {"this_property": ["HSE06 single point with band energies, 2 runs (12 atoms, 48 k-points, bands at 11 k-points, spin-polarised): 87 s to 2.0 min each on 16 vCPUs (AMD EPYC).", "PBEsol+U single point, 6 runs (12 atoms, 12 k-points, spin-polarised): 13 to 18 s each on 4 vCPUs (AMD EPYC), summing to 91 s.", "PBEsol+U search for the lowest filling of the orbitals (12 atoms, 12 k-points, spin-polarised, light settings): 8 s on 4 vCPUs (AMD EPYC).", "Together these used 62 vCPU-minutes."]}}